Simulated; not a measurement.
{"material": "amorphous Hf₀.₇Al₀.₃O₁.₁₃N₀.₄₈ on monolayer MoTe₂", "family": "amorphous insulators on monolayer channels", "design": {"channel": "MoTe2", "host": "Hf", "guest": "Al", "share": 0.3, "nitrogen": 0.3}, "what": "one periodic stack of amorphous Hf₀.₇Al₀.₃O₁.₁₃N₀.₄₈ and monolayer MoTe₂, with two interfaces", "formula": "Al17Hf40Mo12H8N29O66Te24", "method": "A stack is periodic, with one perfect trigonal prismatic sheet of 12 formula units between the two faces of a film of the insulator. The film was melted and quenched alone by the learned potential PET-MAD, with every mass set to 25 u, and four hydrogens on each face, which extra anions balance (two H₂O in an oxide). Restraints kept it within 21 Å, the anions apart, and each hydrogen on an anion near its face. That potential, with D3's dispersion, laid the sheet on the film and set the stack's height. Then r²SCAN+rVV10 relaxed its atoms for up to about eight steps at Γ, and r²SCAN at one other k-point lined up the sheet and the film's middle by the potentials at their atoms. The insulator's edges are medians over 6 cells of the glass alone, which PET-MAD quenched and r²SCAN relaxed. They are from PBE0 with 1/ε∞ of exact exchange, in one snapshot of PET-MAD's zero-point and 300 K vibrations. The sheet is cut from the 2H crystal, as r²SCAN+rVV10 relaxes that. Its edges are the free sheet's in HSE06, each moved as spin–orbit coupling moves r²SCAN's. The code is our DFT code, but for the crystal, the spin–orbit shifts and the glass's ε∞, which are VASP's.", "check_against_measurements": {"summary": "This method failed its check, against 20 barriers for holes by photoemission on MoS₂ and WS₂ of one or more layers. A change of insulator was 1.31 eV off (root mean square), where 0.5 was allowed and predicting no change gives 1.28. The values were 1.0 eV off, and the worst, one each of TiO₂ and ZnO, 2.5 eV. Three changes of channel on silica were 0.95 eV off, against 0.57. Six conduction edges by internal photoemission were from 0.4 eV too low to 1.4 eV too high. These figures are from before hydrogen was tethered to the anions in the melt. The channel's gap, which the barrier for electrons subtracts, is unchecked, as are the density, the permittivity and the bonds.", "properties": {}}, "caveats": ["The barriers rest on the dipoles of the film's faces, which the potential and the assumed amount of hydrogen set, and the standard errors leave that out. The potential feels no long-range field, and nothing keeps a film unpolarised. So a stack's barriers are for the film's middle, between faces whose own can differ by 2 eV. An insulator that is grown on a sheet may meet it quite differently, and its screening of the sheet's gap isn't included.", "A stack has a gap if r²SCAN gives it over 0.3 eV at its one k-point. The others are averaged in, and the mean is unsound if they are the majority.", "By our own rule, a cell is partly crystallised if its cations' strongest Bragg peak is over half a perfect crystal's. Glassy ones have 0.15 to 0.4 of it, and some lie between.", "The hybrid's gaps of these glasses can miss those of real films by about 2 eV either way. Silica's is 9.9 eV against a measured 8.9 (Afanas'ev and Stesmans, 2000).", "The quick quench leaves defects in some films, such as molecules of water, or silicon with under four anions."], "this_stack": {"electron_barrier_ev": 1.591, "hole_barrier_ev": 1.61, "r2scan_gap_at_one_k_point_ev": 1.499}, "mean_of_all_stacks": {"electron_barrier_ev": 1.468, "hole_barrier_ev": 1.733, "percent_with_a_gap": 100.0}, "partly_crystallised": false, "strongest_bragg_peak_of_the_cations": 0.226, "closest_pair_across_without_hydrogen": {"atoms": "Te–O", "angstrom": 3.15}, "hydrogens_on_no_anion": 0, "oxygens_with_two_or_more_hydrogens": 0, "quench_ps": 13.8, "structure_from_learned_potential": {"lattice_angstrom": [[12.271, 0.0, 0.0], [-6.135, 10.627, 0.0], [0.0, 0.0, 26.221]], "sites_fractional": [["Mo", 0.1797, 0.658, 0.0644], ["Te", 0.8453, 0.3229, 0.9966], ["Te", 0.8476, 0.3222, 0.1338], ["Mo", 0.3474, 0.9913, 0.0653], ["Te", 0.0114, 0.6535, 0.9969], ["Te", 0.0135, 0.6581, 0.1337], ["Mo", 0.1795, 0.1563, 0.0648], ["Te", 0.8478, 0.8247, 0.9958], ["Te", 0.8478, 0.8244, 0.1313], ["Mo", 0.3458, 0.4885, 0.0633], ["Te", 0.0139, 0.157, 0.9956], ["Te", 0.0134, 0.1571, 0.1328], ["Mo", 0.5132, 0.8233, 0.0643], ["Te", 0.1789, 0.49, 0.9955], ["Te", 0.1793, 0.4909, 0.1313], ["Mo", 0.514, 0.3236, 0.0659], ["Te", 0.1809, 0.99, 0.9961], ["Te", 0.1798, 0.99, 0.1335], ["Mo", 0.6815, 0.6557, 0.0632], ["Te", 0.3475, 0.3216, 0.9963], ["Te", 0.3456, 0.3234, 0.1334], ["Mo", 0.847, 0.9918, 0.0642], ["Te", 0.5132, 0.6563, 0.9954], ["Te", 0.5146, 0.6541, 0.1304], ["Mo", 0.6796, 0.1565, 0.0655], ["Te", 0.3466, 0.8246, 0.9963], ["Te", 0.347, 0.8237, 0.1328], ["Mo", 0.8461, 0.4892, 0.0658], ["Te", 0.5138, 0.1575, 0.9972], ["Te", 0.5141, 0.1564, 0.1352], ["Mo", 0.0146, 0.8234, 0.0643], ["Te", 0.6801, 0.4873, 0.9964], ["Te", 0.6802, 0.4917, 0.134], ["Mo", 0.0126, 0.3226, 0.064], ["Te", 0.6795, 0.9908, 0.9962], ["Te", 0.6792, 0.9883, 0.1336], ["Hf", 0.1038, 0.9212, 0.3508], ["Hf", 0.7678, 0.6982, 0.4364], ["O", 0.4932, 0.0209, 0.7727], ["Al", 0.6605, 0.8843, 0.4445], ["O", 0.0102, 0.7701, 0.8923], ["N", 0.8817, 0.6137, 0.4145], ["Hf", 0.154, 0.429, 0.6316], ["N", 0.7232, 0.2884, 0.6696], ["O", 0.4778, 0.2547, 0.2628], ["O", 0.282, 0.4845, 0.2425], ["Al", 0.6118, 0.8024, 0.2536], ["O", 0.6393, 0.61, 0.5603], ["N", 0.2761, 0.018, 0.3171], ["O", 0.9634, 0.853, 0.4133], ["Al", 0.6034, 0.0765, 0.3963], ["Hf", 0.1245, 0.5559, 0.7432], ["O", 0.6078, 0.4493, 0.647], ["Hf", 0.7263, 0.9241, 0.7204], ["Hf", 0.2569, 0.2916, 0.5292], ["Al", 0.7174, 0.4165, 0.7903], ["Hf", 0.6849, 0.1355, 0.2722], ["Hf", 0.8609, 0.2943, 0.5831], ["Al", 0.5629, 0.4847, 0.5172], ["O", 0.4683, 0.7492, 0.2254], ["Hf", 0.9937, 0.293, 0.4757], ["N", 0.1961, 0.148, 0.7923], ["Al", 0.4019, 0.9981, 0.3413], ["O", 0.769, 0.3899, 0.3683], ["O", 0.3132, 0.6154, 0.3208], ["N", 0.0807, 0.5958, 0.8142], ["N", 0.5523, 0.3381, 0.762], ["O", 0.3268, 0.2489, 0.6885], ["Hf", 0.5212, 0.0064, 0.6094], ["Hf", 0.6285, 0.1608, 0.7355], ["O", 0.8435, 0.3209, 0.503], ["Hf", 0.6594, 0.6492, 0.6334], ["Hf", 0.2961, 0.4308, 0.3195], ["N", 0.7766, 0.3269, 0.2714], ["O", 0.6586, 0.1719, 0.5608], ["O", 0.3135, 0.4176, 0.4004], ["Hf", 0.3112, 0.2508, 0.4033], ["O", 0.3457, 0.2255, 0.4768], ["O", 0.252, 0.5756, 0.5867], ["N", 0.574, 0.1245, 0.3292], ["Al", 0.7706, 0.9998, 0.3315], ["Hf", 0.9739, 0.6787, 0.8275], ["N", 0.8312, 0.1358, 0.6264], ["O", 0.1035, 0.9519, 0.4889], ["Hf", 0.3613, 0.2931, 0.7598], ["O", 0.8865, 0.7262, 0.5025], ["O", 0.3804, 0.4615, 0.7631], ["N", 0.0529, 0.8259, 0.7767], ["O", 0.8012, 0.8873, 0.4606], ["O", 0.7509, 0.7013, 0.3562], ["O", 0.3874, 0.852, 0.3259], ["O", 0.837, 0.1207, 0.5195], ["O", 0.8566, 0.9284, 0.7637], ["Al", 0.4483, 0.8815, 0.739], ["Hf", 0.9149, 0.2379, 0.6904], ["O", 0.0785, 0.3469, 0.3308], ["Al", 0.7014, 0.1367, 0.4987], ["O", 0.0635, 0.6166, 0.586], ["O", 0.7844, 0.5046, 0.7292], ["O", 0.96, 0.1598, 0.4173], ["O", 0.4508, 0.26, 0.3629], ["N", 0.2, 0.687, 0.2566], ["O", 0.4647, 0.142, 0.611], ["O", 0.2844, 0.7652, 0.7466], ["N", 0.5403, 0.7974, 0.739], ["O", 0.4854, 0.6394, 0.6381], ["Hf", 0.4013, 0.1504, 0.5375], ["Al", 0.6246, 0.4645, 0.7142], ["N", 0.1347, 0.0937, 0.3956], ["O", 0.148, 0.7994, 0.3858], ["O", 0.6849, 0.9649, 0.2704], ["O", 0.0405, 0.3689, 0.5553], ["Al", 0.8534, 0.8222, 0.3047], ["O", 0.8265, 0.1662, 0.3216], ["N", 0.374, 0.7038, 0.5095], ["O", 0.0854, 0.2575, 0.6743], ["O", 0.7417, 0.287, 0.7937], ["O", 0.4096, 0.9989, 0.5214], ["Hf", 0.0415, 0.983, 0.7622], ["O", 0.9762, 0.5718, 0.4949], ["Hf", 0.9464, 0.8726, 0.6393], ["N", 0.976, 0.7801, 0.305], ["Hf", 0.8814, 0.5016, 0.6674], ["N", 0.0612, 0.6439, 0.6967], ["O", 0.7014, 0.5133, 0.3009], ["O", 0.608, 0.6002, 0.7113], ["Hf", 0.8732, 0.605, 0.3375], ["Hf", 0.6246, 0.3137, 0.6129], ["O", 0.5362, 0.3382, 0.545], ["Hf", 0.9969, 0.0173, 0.4519], ["N", 0.5542, 0.7114, 0.4293], ["Hf", 0.0473, 0.1649, 0.3469], ["N", 0.7244, 0.7407, 0.2547], ["N", 0.9699, 0.9927, 0.5805], ["Hf", 0.0396, 0.7561, 0.4547], ["Al", 0.626, 0.6129, 0.3074], ["Hf", 0.1792, 0.1696, 0.6459], ["N", 0.2318, 0.2419, 0.3137], ["O", 0.4081, 0.466, 0.5052], ["N", 0.0629, 0.0099, 0.6867], ["O", 0.1677, 0.4663, 0.4742], ["O", 0.6024, 0.9022, 0.5815], ["Al", 0.3223, 0.6478, 0.25], ["O", 0.8114, 0.4488, 0.5884], ["Hf", 0.1575, 0.5901, 0.5238], ["O", 0.3278, 0.7065, 0.4111], ["O", 0.0099, 0.5519, 0.3311], ["Hf", 0.9221, 0.6457, 0.5619], ["O", 0.5724, 0.7311, 0.3151], ["O", 0.8455, 0.6595, 0.6336], ["Hf", 0.3838, 0.8619, 0.4723], ["O", 0.7991, 0.5406, 0.8312], ["O", 0.9463, 0.3793, 0.4157], ["Hf", 0.4475, 0.6124, 0.7171], ["N", 0.0655, 0.8299, 0.5895], ["N", 0.9116, 0.9859, 0.3244], ["N", 0.3608, 0.8348, 0.6081], ["Hf", 0.3764, 0.5835, 0.4542], ["Al", 0.8636, 0.2488, 0.7951], ["N", 0.7633, 0.8488, 0.6489], ["Hf", 0.8202, 0.4276, 0.4439], ["O", 0.4725, 0.4868, 0.3107], ["O", 0.1965, 0.7631, 0.4893], ["N", 0.9761, 0.402, 0.6493], ["Hf", 0.2021, 0.6971, 0.3326], ["Hf", 0.6079, 0.3249, 0.3158], ["Hf", 0.9217, 0.362, 0.3384], ["Hf", 0.4848, 0.7783, 0.364], ["Al", 0.1612, 0.8051, 0.7362], ["O", 0.6616, 0.5175, 0.4637], ["O", 0.0966, 0.2002, 0.4938], ["O", 0.6759, 0.1992, 0.4407], ["O", 0.9877, 0.3646, 0.7552], ["Hf", 0.1796, 0.7792, 0.6307], ["N", 0.6516, 0.9549, 0.3818], ["Al", 0.3398, 0.1817, 0.2997], ["O", 0.9183, 0.2279, 0.8519], ["N", 0.7768, 0.1169, 0.7435], ["O", 0.2519, 0.5354, 0.6954], ["O", 0.5976, 0.9669, 0.4798], ["N", 0.2426, 0.1326, 0.5707], ["O", 0.5462, 0.9977, 0.683], ["Hf", 0.803, 0.9945, 0.5835], ["O", 0.2222, 0.9033, 0.6838], ["Hf", 0.4324, 0.7284, 0.584], ["Al", 0.1015, 0.9752, 0.5545], ["O", 0.2384, 0.3385, 0.5995], ["O", 0.4354, 0.984, 0.4091], ["H", 0.1574, 0.7159, 0.2315], ["H", 0.3114, 0.4535, 0.215], ["H", 0.8102, 0.3897, 0.2421], ["H", 0.7603, 0.7183, 0.2241], ["H", 0.0722, 0.533, 0.8418], ["H", 0.8629, 0.1688, 0.8764], ["H", 0.9508, 0.7811, 0.9123], ["H", 0.1849, 0.1568, 0.8306]]}, "structure_after_r2scan": {"lattice_angstrom": [[12.271, 0.0, 0.0], [-6.135, 10.627, 0.0], [0.0, 0.0, 26.221]], "sites_fractional": [["Mo", 0.1758, 0.6245, 0.0582], ["Te", 0.843, 0.2916, 0.9913], ["Te", 0.8446, 0.2908, 0.1273], ["Mo", 0.3457, 0.9621, 0.0594], ["Te", 0.0101, 0.6233, 0.9898], ["Te", 0.0124, 0.626, 0.1281], ["Mo", 0.1756, 0.1231, 0.0595], ["Te", 0.8442, 0.7927, 0.9927], ["Te", 0.8466, 0.7925, 0.1251], ["Mo", 0.3447, 0.4598, 0.0583], ["Te", 0.012, 0.1254, 0.9896], ["Te", 0.0114, 0.1262, 0.1285], ["Mo", 0.5127, 0.7906, 0.0587], ["Te", 0.1771, 0.4582, 0.9894], ["Te", 0.1762, 0.4588, 0.1258], ["Mo", 0.5142, 0.2922, 0.0604], ["Te", 0.1797, 0.9599, 0.9899], ["Te", 0.1783, 0.9586, 0.1285], ["Mo", 0.675, 0.6211, 0.0587], ["Te", 0.3456, 0.2908, 0.9916], ["Te", 0.3439, 0.2924, 0.1274], ["Mo", 0.8456, 0.9633, 0.0591], ["Te", 0.5111, 0.6244, 0.9893], ["Te", 0.5113, 0.6234, 0.1272], ["Mo", 0.6754, 0.1232, 0.0596], ["Te", 0.3451, 0.7935, 0.9907], ["Te", 0.3445, 0.7921, 0.1262], ["Mo", 0.8443, 0.4601, 0.0598], ["Te", 0.5121, 0.1267, 0.9906], ["Te", 0.5121, 0.1251, 0.1295], ["Mo", 0.016, 0.7922, 0.0585], ["Te", 0.6777, 0.4569, 0.9902], ["Te", 0.6786, 0.4596, 0.1292], ["Mo", 0.0116, 0.2904, 0.0585], ["Te", 0.6777, 0.9594, 0.9902], ["Te", 0.6768, 0.9567, 0.1279], ["Hf", 0.1055, 0.9295, 0.3532], ["Hf", 0.7728, 0.7066, 0.4374], ["O", 0.4864, 0.0258, 0.7735], ["Al", 0.6612, 0.8915, 0.4462], ["O", 0.0078, 0.7794, 0.8916], ["N", 0.8865, 0.6241, 0.415], ["Hf", 0.1516, 0.4366, 0.6333], ["N", 0.7171, 0.2847, 0.6708], ["O", 0.4791, 0.2626, 0.2636], ["O", 0.282, 0.4896, 0.2438], ["Al", 0.6166, 0.8121, 0.2537], ["O", 0.6508, 0.6122, 0.5613], ["N", 0.279, 0.029, 0.3209], ["O", 0.9646, 0.8615, 0.4149], ["Al", 0.6042, 0.0835, 0.3974], ["Hf", 0.1275, 0.5646, 0.7458], ["O", 0.6053, 0.4535, 0.6488], ["Hf", 0.7219, 0.9319, 0.7201], ["Hf", 0.2574, 0.2988, 0.5301], ["Al", 0.7172, 0.423, 0.7919], ["Hf", 0.691, 0.1446, 0.2759], ["Hf", 0.858, 0.3002, 0.5834], ["Al", 0.5676, 0.4881, 0.5179], ["O", 0.4732, 0.7506, 0.2247], ["Hf", 0.9919, 0.301, 0.4767], ["N", 0.1954, 0.1531, 0.7928], ["Al", 0.4042, 0.0047, 0.3424], ["O", 0.7706, 0.4012, 0.3699], ["O", 0.3203, 0.6247, 0.3216], ["N", 0.078, 0.6036, 0.8162], ["N", 0.5524, 0.3437, 0.7634], ["O", 0.3256, 0.2597, 0.6887], ["Hf", 0.5337, 0.0183, 0.6138], ["Hf", 0.6271, 0.1672, 0.739], ["O", 0.842, 0.3298, 0.5039], ["Hf", 0.6585, 0.655, 0.6345], ["Hf", 0.2991, 0.4396, 0.3213], ["N", 0.7774, 0.3338, 0.2721], ["O", 0.6571, 0.1767, 0.5615], ["O", 0.3152, 0.4226, 0.4025], ["Hf", 0.3132, 0.2562, 0.4042], ["O", 0.3462, 0.2332, 0.4777], ["O", 0.2435, 0.5973, 0.5941], ["N", 0.576, 0.1329, 0.3307], ["Al", 0.7727, 0.0065, 0.3332], ["Hf", 0.9714, 0.6867, 0.8273], ["N", 0.825, 0.1382, 0.6274], ["O", 0.1036, 0.9595, 0.4904], ["Hf", 0.3612, 0.2981, 0.7605], ["O", 0.8866, 0.7363, 0.5029], ["O", 0.3835, 0.4671, 0.7644], ["N", 0.0498, 0.8314, 0.7752], ["O", 0.802, 0.8946, 0.4619], ["O", 0.7541, 0.709, 0.357], ["O", 0.3896, 0.8591, 0.3264], ["O", 0.8376, 0.1308, 0.5207], ["O", 0.8537, 0.9339, 0.7619], ["Al", 0.447, 0.8858, 0.7415], ["Hf", 0.9092, 0.2436, 0.6914], ["O", 0.0826, 0.3577, 0.3337], ["Al", 0.6994, 0.1429, 0.4995], ["O", 0.0503, 0.6191, 0.5887], ["O", 0.7836, 0.508, 0.73], ["O", 0.9612, 0.1688, 0.4184], ["O", 0.4551, 0.2707, 0.3636], ["N", 0.2037, 0.6922, 0.2585], ["O", 0.4638, 0.1431, 0.6112], ["O", 0.2831, 0.7697, 0.7485], ["N", 0.5386, 0.8006, 0.7408], ["O", 0.4838, 0.6439, 0.6383], ["Hf", 0.4002, 0.1557, 0.5389], ["Al", 0.6243, 0.4709, 0.7156], ["N", 0.1335, 0.1012, 0.397], ["O", 0.1521, 0.8088, 0.3878], ["O", 0.6897, 0.9754, 0.2708], ["O", 0.0404, 0.3824, 0.5564], ["Al", 0.8571, 0.8309, 0.3054], ["O", 0.8301, 0.175, 0.325], ["N", 0.3688, 0.705, 0.5117], ["O", 0.0798, 0.2634, 0.6745], ["O", 0.7422, 0.2942, 0.7964], ["O", 0.4003, 0.0065, 0.516], ["Hf", 0.0396, 0.9892, 0.7625], ["O", 0.9728, 0.5802, 0.4969], ["Hf", 0.9467, 0.8799, 0.6412], ["N", 0.9797, 0.7889, 0.3068], ["Hf", 0.8847, 0.5115, 0.6681], ["N", 0.0628, 0.6487, 0.698], ["O", 0.7047, 0.5227, 0.3007], ["O", 0.61, 0.6077, 0.712], ["Hf", 0.8763, 0.6131, 0.3381], ["Hf", 0.6213, 0.3179, 0.6151], ["O", 0.5372, 0.3424, 0.5461], ["Hf", 0.9981, 0.0263, 0.4539], ["N", 0.5526, 0.7191, 0.4309], ["Hf", 0.0483, 0.1731, 0.348], ["N", 0.7289, 0.7502, 0.2549], ["N", 0.9713, 0.0003, 0.5827], ["Hf", 0.0422, 0.7651, 0.4569], ["Al", 0.6301, 0.6226, 0.3076], ["Hf", 0.1768, 0.1783, 0.6466], ["N", 0.2345, 0.2506, 0.3164], ["O", 0.4144, 0.4739, 0.5063], ["N", 0.0662, 0.0181, 0.6876], ["O", 0.1673, 0.4728, 0.4762], ["O", 0.6023, 0.9061, 0.5829], ["Al", 0.3269, 0.6544, 0.2506], ["O", 0.8058, 0.4508, 0.5904], ["Hf", 0.1515, 0.5932, 0.5265], ["O", 0.3248, 0.7083, 0.4111], ["O", 0.0133, 0.5606, 0.332], ["Hf", 0.914, 0.6522, 0.5633], ["O", 0.5802, 0.7448, 0.3163], ["O", 0.8452, 0.667, 0.6364], ["Hf", 0.382, 0.8659, 0.4731], ["O", 0.7963, 0.5496, 0.8319], ["O", 0.9469, 0.3903, 0.4179], ["Hf", 0.4477, 0.617, 0.7179], ["N", 0.0642, 0.8354, 0.5901], ["N", 0.9141, 0.9938, 0.3257], ["N", 0.3674, 0.8532, 0.6076], ["Hf", 0.3748, 0.5875, 0.4562], ["Al", 0.8655, 0.258, 0.7965], ["N", 0.7621, 0.8549, 0.6488], ["Hf", 0.8162, 0.4386, 0.446], ["O", 0.4761, 0.4983, 0.3128], ["O", 0.1948, 0.7659, 0.4911], ["N", 0.9714, 0.4057, 0.6494], ["Hf", 0.2062, 0.7041, 0.3352], ["Hf", 0.6104, 0.3348, 0.3158], ["Hf", 0.9261, 0.372, 0.3417], ["Hf", 0.4875, 0.785, 0.3655], ["Al", 0.1598, 0.8097, 0.7359], ["O", 0.67, 0.5188, 0.465], ["O", 0.0957, 0.2083, 0.496], ["O", 0.6743, 0.2055, 0.4419], ["O", 0.9867, 0.3738, 0.7555], ["Hf", 0.1813, 0.7834, 0.6296], ["N", 0.6539, 0.963, 0.3833], ["Al", 0.3433, 0.1918, 0.3012], ["O", 0.9269, 0.243, 0.8528], ["N", 0.7766, 0.1246, 0.7467], ["O", 0.251, 0.5386, 0.6977], ["O", 0.5965, 0.9719, 0.4816], ["N", 0.2419, 0.1417, 0.572], ["O", 0.5547, 0.9992, 0.6871], ["Hf", 0.8027, 0.9997, 0.584], ["O", 0.2227, 0.9053, 0.6832], ["Hf", 0.4301, 0.7376, 0.5856], ["Al", 0.1018, 0.9823, 0.5559], ["O", 0.2359, 0.3491, 0.5993], ["O", 0.437, 0.9865, 0.4094], ["H", 0.1451, 0.7006, 0.2338], ["H", 0.3033, 0.4547, 0.2153], ["H", 0.8158, 0.4012, 0.2447], ["H", 0.764, 0.7285, 0.224], ["H", 0.0777, 0.5487, 0.8457], ["H", 0.8762, 0.1848, 0.8787], ["H", 0.9432, 0.7818, 0.9117], ["H", 0.1841, 0.164, 0.8308]]}, "definitions": "The barrier for holes is the channel's valence edge less the insulator's, and that for electrons is the insulator's conduction edge less the channel's. By our own rule, the glass's valence edge passes over one filled level for every 20 anions, which in oxides usually puts it 0.2 to 0.7 eV under the highest, and with nitrogen can put it further. Its conduction edge passes over up to as many empty levels that are spread over fewer than ten atoms.", "run_times": ["r²SCAN and HSE06 on the channel in our DFT code, 2 runs (3 to 12 atoms): 17 to 235 s each on 16 vCPUs (AMD EPYC, Intel Xeon).", "melt, quench and vibrations of the glass with PET-MAD, 6 runs (107 atoms): 2,194 to 2,642 s each on 4 vCPUs (AMD EPYC).", "r²SCAN relaxation of the glass in our DFT code, 6 runs (107 atoms): 105 to 337 s each on 16 vCPUs (AMD EPYC, Intel Xeon).", "levels of the glass in our DFT code, once with HSE06 and twice with dielectric-dependent PBE0, 6 runs (107 atoms): 525 to 742 s each on 16 vCPUs (AMD EPYC, Intel Xeon).", "melt and quench of the film with PET-MAD, 16 runs (160 atoms): 1,606 to 3,348 s each on 4 vCPUs (AMD EPYC, Intel Xeon).", "relaxation of the sheet on the film with PET-MAD and D3, 16 runs (196 atoms): 418 to 802 s each on 4 vCPUs (AMD EPYC, Intel Xeon).", "r²SCAN+rVV10 relaxation of the stack in our DFT code, 16 runs (196 atoms): 125 to 817 s each on 16 vCPUs (AMD EPYC, Intel Xeon)."]}